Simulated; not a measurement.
{"material": "amorphous SiO₂/largely crystalline HfO₂ with an oxide layer of 50% Sr and 50% Ti", "family": "dipole layers between amorphous silica and largely crystalline hafnia", "design": {"dopant": "Sr", "codopant": "Ti", "share": 50}, "added_cations_1e14_per_cm2": {"Sr": 3.63, "Ti": 3.63}, "method": "Learned potentials made this structure. NEP89 quenched the two films, and PET-MAD relaxed them, and then, with every mass set to 25 u, melted the middle of the stack at 5000 K, held it at 3200 K for 4.5 ps, cooled it to 1400 K in 9 ps and then to 100 K, and relaxed it. r²SCAN at 500 eV (PAW, Γ point, dipole correction) then relaxed it for up to 12 steps, towards 0.12 eV/Å. Atoms tagged 0 stayed where the potentials put them, and those tagged 2 moved as one body. The undoped stacks' and crystalline oxides' values were calculated beforehand in the DFT code, with the same PAW files. A threshold shift is the vacuum step of a blank, which is the same stack with a layer of HfO₂, less this stack's.", "check_against_measurements": "This method missed its check: for six elements, differences between mean shifts were 0.32 V off, where 0.25 was allowed and predicting no change gives 0.44. That supports a large change's direction, and not its size. The other quantities are unchecked. Measured with Sr alone, in other stacks: the most negative of five caps of unknown dose (Kirsch et al., Applied Physics Letters, 2008), whose shifts were 0.25 to 0.6 V in size (Sivasubramani et al., VLSI Symposium 2007). Measured with Ti alone, in other stacks: about +0.25 V for 1 nm of its oxide (Maeng et al., Applied Physics Letters 96, 082905, 2010).", "limits": "There is no silicon channel, gate metal or fixed charge, and the layer was put at the interface by hand. The potentials have no explicit long-range electrostatics. PET-MAD's energies favour large dipoles more than r²SCAN's do, so it probably exaggerates differences between layers. The slab's free faces can set its gap. The melt's height is fixed by an assumed volume for each oxide, which the added thickness mostly repeats.", "note": "This is one small glass. Its step scatters from glass to glass by 0.6 to 1.2 V, depending on the layer, so only the mean of many is a prediction. A state's shares are as the DFT code divides it among the atoms, and another division would give other shares.", "zero_of_the_shifts": "The blank only adds HfO₂ to HfO₂, which should shift nothing, yet its vacuum step lies 0.26 ± 0.05 V from that of the stack with no layer, for an unknown cause. So the zero of these shifts is unsure by about that much, and those from the blank were mostly more negative than the measured ones.", "threshold_shift_of_all_cells_V": {"mean": -0.597, "standard_error": 0.075, "cells": 128, "mean_from_the_stack_with_no_layer": -0.332}, "r2SCAN": {"vacuum_step_hafnia_less_silica_eV": -0.967, "slab_gap_eV": 2.949, "highest_filled_state_shares": {"Si": 0.04, "O": 0.94, "Hf": 0.0, "Sr": 0.02, "Ti": 0.0}, "lowest_empty_state_shares": {"Si": 0.0, "O": 0.2, "Hf": 0.04, "Sr": 0.0, "Ti": 0.76}, "threshold_shift_V": -1.055, "largest_force_left_eV_per_angstrom": 0.101, "dopants": {"Sr": {"effective_coordination_number": 4.32, "oxygen_bond_angstrom": 2.485, "share_of_its_oxygens_on_Si": 0.56, "share_of_its_oxygens_on_Hf": 0.25}, "Ti": {"effective_coordination_number": 4.21, "oxygen_bond_angstrom": 1.877, "share_of_its_oxygens_on_Si": 0.29, "share_of_its_oxygens_on_Hf": 0.53}}, "Si_O_Si_bridges": 43, "oxygens_on_one_Si": 10, "O_O_bonds": 0}, "structure_from_the_learned_potentials": {"cell_angstrom": [10.5, 10.5, 29.0], "elements": "Si O Si O Si O Si Si O O O Si O Si O O O Si O O O O Si O Si O O O O Si O O O O O O Si Si Si Si Si O O O O O Si O O O O O O O O O Si O O O Si Si O O O Si O Si O O Si Si O O Hf Hf O O Hf O Hf O O O O Hf Hf O Hf O Hf O O Hf O O O O O Hf O Hf O O O O Hf O O O O Hf O O Hf O O Hf Hf O O Hf O Hf Hf O Hf O O O Hf O O O Hf O O O O O O Hf Hf O O Sr O Sr Ti O O Ti O O Sr O O O Ti O Ti O Sr O", "tags": "01010000111111011111110110011001001011101000011110000010000101001101001012122112212112211222111221112121111122121111221112221212122122122212122211111111111111111111", "positions_angstrom": [[3.743, 9.258, 7.281], [5.751, 3.37, 10.814], [0.996, 9.025, 6.44], [4.121, 1.359, 10.806], [5.669, 6.847, 7.447], [3.729, 0.395, 7.495], [1.188, 6.043, 6.12], [9.689, 3.949, 5.889], [9.191, 10.112, 18.091], [1.869, 8.144, 12.916], [7.701, 4.361, 12.264], [8.76, 1.542, 9.333], [1.044, 7.97, 10.268], [1.672, 4.506, 10.945], [6.398, 7.084, 8.872], [7.859, 6.945, 13.506], [3.551, 3.942, 13.514], [7.124, 5.873, 12.448], [0.435, 4.522, 9.857], [9.121, 0.583, 10.577], [5.581, 5.773, 13.07], [1.24, 3.796, 12.341], [3.985, 4.706, 6.242], [7.392, 1.645, 12.108], [1.926, 3.95, 13.837], [5.349, 4.508, 5.316], [6.988, 3.467, 7.15], [8.356, 2.967, 10.064], [4.402, 9.333, 11.339], [10.188, 5.199, 8.554], [9.614, 4.097, 7.516], [2.853, 0.199, 12.947], [8.946, 6.193, 8.839], [3.477, 3.138, 6.48], [1.92, 6.014, 11.47], [4.702, 2.614, 8.562], [4.879, 4.627, 14.136], [8.914, 8.214, 13.081], [4.342, 2.812, 10.157], [4.295, 1.884, 7.177], [7.278, 3.101, 11.317], [2.595, 9.152, 6.132], [4.532, 5.652, 7.492], [8.241, 4.316, 5.183], [0.747, 9.041, 8.05], [3.05, 3.81, 10.345], [1.09, 7.401, 11.774], [8.252, 8.672, 9.63], [9.985, 7.394, 12.18], [8.18, 1.117, 6.145], [0.695, 7.567, 5.773], [9.844, 1.242, 8.155], [0.072, 10.287, 5.951], [0.232, 5.026, 5.303], [2.098, 10.326, 10.279], [2.716, 5.594, 5.716], [6.854, 4.629, 5.998], [5.634, 1.477, 6.365], [7.288, 1.22, 8.556], [6.034, 3.551, 14.348], [9.772, 1.103, 6.503], [8.693, 0.591, 12.169], [5.046, 8.304, 6.944], [3.22, 8.6, 8.674], [7.33, 6.602, 11.05], [7.874, 7.166, 9.587], [6.85, 6.189, 6.508], [1.761, 9.041, 9.342], [0.929, 5.877, 7.731], [10.278, 2.436, 5.705], [3.301, 0.037, 11.439], [7.044, 1.832, 7.06], [5.691, 1.462, 16.47], [3.037, 3.037, 21.804], [5.257, 1.087, 18.303], [1.789, 6.528, 23.39], [5.892, 4.783, 23.814], [10.247, 8.312, 16.683], [2.678, 9.962, 19.679], [0.642, 4.779, 23.817], [1.789, 3.031, 23.39], [4.13, 1.226, 20.138], [8.287, 3.03, 21.804], [6.885, 1.529, 19.516], [2.915, 7.842, 15.58], [9.7, 8.279, 22.286], [7.039, 3.031, 23.391], [4.19, 6.544, 18.039], [2.869, 2.991, 19.674], [0.644, 8.279, 23.81], [4.451, 8.283, 22.286], [5.566, 10.032, 22.001], [4.213, 4.849, 20.108], [5.487, 4.855, 18.343], [1.654, 4.771, 20.021], [0.644, 1.281, 23.813], [8.286, 6.534, 21.804], [9.406, 1.268, 20.116], [1.593, 8.07, 19.592], [7.08, 2.617, 15.72], [3.085, 4.784, 23.762], [8.098, 6.538, 19.679], [0.315, 6.527, 22.001], [1.663, 1.281, 19.862], [4.141, 8.204, 20.143], [9.385, 8.363, 20.022], [7.963, 10.077, 19.698], [6.515, 9.939, 18.278], [0.317, 3.031, 22.0], [3.035, 10.03, 21.802], [9.807, 1.069, 13.207], [9.702, 4.779, 22.287], [1.728, 5.952, 17.712], [6.918, 4.731, 19.793], [0.224, 1.356, 18.331], [0.16, 0.98, 16.273], [8.336, 1.284, 23.762], [1.788, 10.029, 23.387], [5.463, 8.255, 18.582], [1.466, 3.034, 18.114], [8.983, 3.441, 15.234], [9.702, 1.282, 22.286], [5.893, 1.281, 23.816], [7.037, 6.532, 23.389], [8.141, 3.074, 19.723], [3.086, 8.281, 23.761], [2.813, 6.448, 19.61], [3.085, 1.283, 23.755], [6.879, 8.241, 20.041], [8.333, 4.782, 23.759], [4.451, 4.782, 22.287], [9.455, 4.772, 20.202], [8.336, 8.282, 23.762], [8.285, 10.033, 21.805], [0.29, 4.703, 18.556], [5.565, 3.032, 22.002], [3.036, 6.532, 21.804], [5.894, 8.284, 23.813], [1.776, 5.302, 14.779], [0.313, 10.03, 22.0], [8.243, 0.903, 15.439], [4.453, 1.281, 22.285], [7.039, 10.032, 23.391], [5.565, 6.533, 21.999], [1.216, 10.02, 18.221], [8.338, 6.343, 16.08], [4.018, 9.905, 18.179], [1.456, 9.774, 14.671], [0.051, 8.557, 18.396], [4.473, 5.438, 15.496], [8.136, 9.529, 12.384], [2.786, 6.212, 16.09], [6.874, 3.967, 17.187], [1.234, 2.73, 14.624], [6.33, 9.863, 10.137], [9.438, 3.088, 18.198], [9.522, 6.35, 18.238], [9.549, 8.875, 14.394], [8.792, 9.668, 16.064], [4.38, 3.07, 18.285], [10.017, 2.023, 14.884], [7.458, 8.628, 16.123], [4.156, 8.068, 13.332], [6.72, 6.638, 18.084]]}, "structure_after_r2SCAN": {"cell_angstrom": [10.5, 10.5, 29.0], "elements": "Si O Si O Si O Si Si O O O Si O Si O O O Si O O O O Si O Si O O O O Si O O O O O O Si Si Si Si Si O O O O O Si O O O O O O O O O Si O O O Si Si O O O Si O Si O O Si Si O O Hf Hf O O Hf O Hf O O O O Hf Hf O Hf O Hf O O Hf O O O O O Hf O Hf O O O O Hf O O O O Hf O O Hf O O Hf Hf O O Hf O Hf Hf O Hf O O O Hf O O O Hf O O O O O O Hf Hf O O Sr O Sr Ti O O Ti O O Sr O O O Ti O Ti O Sr O", "tags": "01010000111111011111110110011001001011101000011110000010000101001101001012122112212112211222111221112121111122121111221112221212122122122212122211111111111111111111", "positions_angstrom": [[3.743, 9.258, 7.281], [5.762, 3.243, 10.844], [0.996, 9.025, 6.44], [4.1, 1.241, 10.755], [5.669, 6.847, 7.447], [3.729, 0.395, 7.495], [1.188, 6.043, 6.12], [9.689, 3.949, 5.889], [9.102, 9.575, 17.797], [1.876, 8.013, 12.82], [7.758, 4.132, 12.331], [8.758, 1.479, 9.334], [1.133, 7.773, 10.177], [1.677, 4.365, 10.896], [6.398, 7.084, 8.872], [7.882, 6.758, 13.338], [3.591, 3.559, 13.381], [7.106, 5.616, 12.42], [0.436, 4.471, 9.824], [9.09, 0.424, 10.496], [5.602, 5.457, 13.131], [1.244, 3.546, 12.227], [3.985, 4.706, 6.242], [7.349, 1.432, 12.043], [1.961, 3.617, 13.705], [5.349, 4.508, 5.316], [6.988, 3.467, 7.15], [8.388, 2.874, 10.109], [4.392, 9.222, 11.295], [10.188, 5.199, 8.554], [9.614, 4.097, 7.516], [2.901, 0.084, 12.972], [8.946, 6.193, 8.839], [3.477, 3.138, 6.48], [1.952, 5.839, 11.49], [4.702, 2.614, 8.562], [4.904, 4.199, 14.084], [8.942, 8.019, 12.921], [4.353, 2.715, 10.164], [4.295, 1.884, 7.177], [7.283, 2.928, 11.339], [2.595, 9.152, 6.132], [4.532, 5.652, 7.492], [8.241, 4.316, 5.183], [0.747, 9.041, 8.05], [3.067, 3.714, 10.301], [1.112, 7.232, 11.696], [8.201, 8.509, 9.903], [9.991, 7.183, 12.007], [8.18, 1.117, 6.145], [0.695, 7.567, 5.773], [9.844, 1.242, 8.155], [0.072, 10.287, 5.951], [0.232, 5.026, 5.303], [2.047, 10.214, 10.343], [2.716, 5.594, 5.716], [6.854, 4.629, 5.998], [5.634, 1.477, 6.365], [7.288, 1.22, 8.556], [6.077, 3.139, 14.245], [9.772, 1.103, 6.503], [8.659, 0.395, 12.08], [5.046, 8.304, 6.944], [3.22, 8.6, 8.674], [7.185, 6.215, 10.954], [7.828, 7.025, 9.666], [6.85, 6.189, 6.508], [1.755, 8.972, 9.347], [0.929, 5.877, 7.731], [10.278, 2.436, 5.705], [3.301, -0.071, 11.455], [7.044, 1.832, 7.06], [5.559, 0.867, 16.109], [2.86, 2.456, 21.476], [5.15, 0.516, 17.97], [1.611, 5.948, 23.062], [5.714, 4.202, 23.486], [10.137, 7.736, 16.42], [2.573, 9.402, 19.358], [0.465, 4.199, 23.488], [1.612, 2.45, 23.062], [3.983, 0.639, 19.796], [8.11, 2.449, 21.476], [6.73, 0.883, 19.275], [3.073, 7.406, 15.452], [9.523, 7.698, 21.958], [6.862, 2.45, 23.062], [4.031, 5.994, 17.779], [2.727, 2.416, 19.357], [0.467, 7.699, 23.482], [4.274, 7.702, 21.958], [5.389, 9.452, 21.672], [4.049, 4.271, 19.766], [5.325, 4.26, 18.082], [1.492, 4.21, 19.746], [0.467, 0.7, 23.485], [8.108, 5.953, 21.475], [9.239, 0.688, 19.8], [1.447, 7.528, 19.333], [7.024, 2.049, 15.584], [2.908, 4.204, 23.434], [7.936, 5.952, 19.358], [0.137, 5.947, 21.672], [1.523, 0.704, 19.594], [3.995, 7.653, 19.815], [9.236, 7.792, 19.706], [7.816, 9.52, 19.382], [6.409, 9.35, 17.922], [0.139, 2.45, 21.672], [2.858, 9.45, 21.474], [9.808, 0.921, 13.045], [9.524, 4.198, 21.959], [1.589, 5.451, 17.464], [6.716, 4.226, 19.568], [0.101, 0.793, 18.112], [0.115, 0.529, 16.042], [8.159, 0.704, 23.434], [1.61, 9.449, 23.059], [5.336, 7.685, 18.25], [1.355, 2.478, 17.837], [8.899, 3.068, 15.163], [9.524, 0.701, 21.958], [5.716, 0.7, 23.487], [6.86, 5.951, 23.061], [7.911, 2.529, 19.317], [2.909, 7.7, 23.432], [2.638, 5.895, 19.333], [2.908, 0.702, 23.427], [6.725, 7.65, 19.698], [8.156, 4.202, 23.43], [4.274, 4.202, 21.959], [9.266, 4.181, 19.866], [8.159, 7.701, 23.434], [8.108, 9.452, 21.477], [0.153, 4.131, 18.277], [5.388, 2.451, 21.674], [2.859, 5.951, 21.475], [5.717, 7.703, 23.485], [1.861, 4.992, 14.594], [0.135, 9.449, 21.672], [8.224, 0.479, 15.214], [4.276, 0.7, 21.956], [6.862, 9.451, 23.063], [5.388, 5.952, 21.671], [1.121, 9.451, 17.9], [8.382, 5.917, 15.773], [3.908, 9.351, 17.842], [1.606, 9.485, 14.7], [-0.064, 7.992, 18.135], [4.502, 4.83, 15.536], [8.121, 9.36, 12.363], [2.827, 5.789, 15.992], [6.824, 3.026, 17.345], [1.221, 2.449, 14.526], [6.248, 9.749, 10.002], [9.355, 2.495, 17.922], [9.397, 5.782, 17.952], [9.693, 8.64, 14.188], [8.785, 9.237, 15.808], [4.227, 2.486, 17.966], [10.014, 1.715, 14.753], [7.465, 8.182, 15.73], [4.179, 7.789, 13.165], [6.588, 6.023, 17.71]]}, "run_times": ["melt and quench of 2 cells with the learned potential PET-MAD, 64 runs (164 atoms): 2,207 to 5,026 s each on 4 vCPUs (AMD EPYC, Intel Xeon).", "r²SCAN relaxation, 128 runs (164 atoms): 118 to 1,129 s each on 16 vCPUs (AMD EPYC, Intel Xeon).", "HSE06 single point, 4 runs (164 atoms): 443 to 894 s each on 16 vCPUs (AMD EPYC, Intel Xeon)."]}